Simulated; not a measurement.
{"formula": "LiNbF6", "space_group": "R-3", "property": "effective masses", "method": {"name": "r²SCAN without spin–orbit coupling or phonons, as the bare bands' conductivity masses, averaged over each edge's carriers at 300 K", "program": "The DFT code and BoltzTraP2 26.3.1"}, "notes": ["A carrier's mass is the harmonic mean over directions.", "The distance to the next band is the least at one k-point, among the states within 0.1 eV of the edge.", "Coordinates of k are in the reciprocal axes of the conventional cell.", "The remaining notes are on the crystal's structure and ground state.", "The gap of a halide in r²SCAN is typically 25 to 35% too narrow, by our tests."], "caution": "Some of these results are doubtful; see the notes after them.", "values": {"electron_mass_mₑ": 31, "electron_masses_by_direction_mₑ": {"in the ab plane": 37, "along c": 23}, "electron_density_of_states_mass_mₑ": 33, "effective_density_of_conduction_states_at_300_K_per_cm3": 4.8e+21, "conduction_bottom_at": "zone-boundary point k = (0.5, 0, 0.5)", "distance_to_the_next_conduction_band_eV": 0.0, "hole_mass_mₑ": 14, "hole_masses_by_direction_mₑ": {"in the ab plane": 15, "along c": 12}, "hole_density_of_states_mass_mₑ": 28, "effective_density_of_valence_states_at_300_K_per_cm3": 3.8e+21, "valence_top_at": "Γ", "distance_to_the_next_valence_band_eV": 0.0}, "structure": {"cell": {"a": 5.203, "c": 13.611}, "sites": [["Li", "3a", 0, 0, 0], ["Nb", "3b", 0, 0, 0.5], ["F", "18f", 0.0091, 0.4027, 0.2475]], "relaxed_in": "r²SCAN", "starting_structure": "a calculated one from the Materials Project"}, "ground_state": {"method": "r²SCAN", "program": "dft", "energy_above_hull_meV_per_atom": 0, "magnetic_order": "none"}, "notes_on_the_results": {"notes": ["Two bands meet at the valence top."], "on_the_method": {"known_error": "We have no test on bands as narrow as its electrons' and holes', whose masses depend strongly on the functional, and whose real carriers often hop as small polarons."}}, "run_times": {"this_property": ["r²SCAN single point with band energies, 2 runs (8 atoms, 98 k-points): 3 s (bands at 14 k-points) and 5 s (bands at 90 k-points) on 4 vCPUs (AMD EPYC).", "r²SCAN single point with band energies, 3 runs (8 atoms, 98 k-points): from 5 s (bands at 303 k-points) to 8 s (bands at 320 k-points) on 16 vCPUs (AMD EPYC), summing to 20 s.", "BoltzTraP2, band interpolation and Boltzmann transport (8 atoms, 11 bands, 367 irreducible k-points): 15 s on 4 vCPUs (Intel Xeon).", "Together these used 6.9 vCPU-minutes."]}}